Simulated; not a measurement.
{"formula": "Ag7Hf6F31", "space_group": "R-3", "property": "spin–orbit splittings at the band edges", "method": {"name": "r²SCAN with spin–orbit coupling", "program": "dft", "known_error": "In our tests on 11 semiconductors with no atom heavier than tellurium, r²SCAN's split-off energies were typically 5% under the measured ones (in Carrier and Wei, arXiv:cond-mat/0403409), while its gaps are usually too narrow, and its spin splittings have had only one test against measurement (Sakano et al., arXiv:1205.3005)."}, "notes": ["The bands, and so the gap, were made self-consistent with spin–orbit coupling, with no atom moved.", "The crystal has an inversion, which with time reversal keeps every level twofold, so no band's spins are split.", "Coordinates of k are in the reciprocal axes of the conventional cell.", "The remaining notes are on the crystal's structure and ground state.", "r²SCAN puts Cu's and Ag's filled d levels too high, so such a compound's gap is typically 1 to 2 eV too narrow, and can close."], "values": {"r²SCAN_gap_without_the_coupling_eV": 3.24, "r²SCAN_gap_with_the_coupling_eV": 3.15, "valence_top_at": "zone-boundary point k = (0.5, 0, 0.5)", "conduction_bottom_at": "Γ", "valence_spin_splitting_meV": 0, "valence_spin_splitting_coefficient_α_eV_Å": 0, "conduction_spin_splitting_meV": 0, "conduction_spin_splitting_coefficient_α_eV_Å": 0}, "structure": {"cell": {"a": 13.888, "c": 9.76}, "sites": [["Ag", "3a", 0, 0, 0], ["Ag", "18f", 0.0299, 0.4462, 0.656], ["Hf", "18f", 0.0545, 0.8664, 0.3303], ["F", "3b", 0, 0, 0.5], ["F", "18f", 0.0229, 0.448, 0.9266], ["F", "18f", 0.0364, 0.9113, 0.7151], ["F", "18f", 0.0417, 0.4289, 0.4022], ["F", "18f", 0.0475, 0.2099, 0.4976], ["F", "18f", 0.0547, 0.876, 0.1197]], "relaxed_in": "r²SCAN", "starting_structure": "a calculated one from the Materials Cloud three-dimensional crystals database, as copied in the data set Massive Atomic Diversity"}, "ground_state": {"method": "r²SCAN", "program": "dft", "energy_above_hull_meV_per_atom": 0, "magnetic_order": "none"}, "notes_on_the_results": {"notes": ["Without the coupling, neither edge is a threefold level that lies clear of the other bands, so no split-off energy is given."]}, "run_times": {"this_property": ["r²SCAN+SOC single point with band energies (44 atoms, 3×3×3 k-mesh, with a search for the band edges over many further k-points): 42 s on 16 vCPUs (AMD EPYC)."]}}